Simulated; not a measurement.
{"what": "One Ar atom of 15 eV hits bare Ru(0001), along the normal, as an ion from a plasma would", "aimed_at": "a point 0.1 Å from the middle of the widest gap between the top atoms", "series": "Other records change one of the energy, the projectile, the angle, the aim and the surface.", "method": "Born–Oppenheimer dynamics on r²SCAN forces from plane-wave PAW DFT in VASP, at a cutoff of 400 eV, with the PAW files Ru_sv_GW and Ar_GW, the Γ point, Gaussian smearing of 0.2 eV and no dipole correction. Our script moved the atoms by velocity Verlet, with a varying time step. The slab was relaxed in r²SCAN, to forces of 0.02 eV/Å, and starts at rest, with no thermal or zero-point motion. The Ar arrives as a neutral atom with 15 eV far from the surface, and stands for an ion that has been neutralised on its way in. The atoms at the slab's back are on weak springs, with friction and a mass of at least 16 daltons, so that they take up the shock as a deep solid would. Atoms over 5.3 Å to the side of the first contact have a weaker friction, which takes up what would have spread sideways, unless the projectile has touched them or they're off their sites. Spin-polarised states are tried as atoms come loose, but only for H and for those with two or more unpaired electrons when free, and not always for fast ones, which can be taken out from 1 Å beyond a bond's length. If a trial's state is lower, and the atom or group that gains the moment is loose, that gets the difference back as motion, having been pulled back by too high a state. Otherwise the difference is lost. Whatever comes clear of the slab is taken out of the cell, and its energy is corrected for the rest of its way by calculating it and the slab apart. The run ends 60 fs after the last atom had 1 eV or was on its way out, or at a limit of time or steps. It goes on for up to 510 fs after the hardest collision while a halogen, or a projectile heavier than He, is driven in and most of the energy is potential, since it may then rebound. If a bond has changed, an atom other than H is over 2 Å from its place, or the slab has gained or lost an atom, it's then relaxed with its back held, which is a sudden quench.", "surface": "The slab was cut from the bulk crystal, with 5 atomic layers. The lowest 2 are held at the bulk's places. For this impact it was repeated sideways, to 2.33 times the area. The cell is Ru₁₄₀, over 176 Å², and 8.4 Å thick. Here only 28 atoms count as its back, and the rest are free.", "known_errors": "This is one trajectory, and no yield or mean. The first collision changes smoothly with the aim and the energy, but what leaves and what damage stays can change wholly with a shift of a few tenths of an Å, as a real surface's vibrations would bring. The surface is undamaged, where one under a plasma is soon disordered. The electrons stay in their ground state, so an ion's neutralisation energy and any heating of the electrons are left out. Along the part of its path that lies no more than 1 Å outside the slab, Lindhard and Scharff's formula puts the projectile's loss to them at 0.1 eV (under 1% of its energy), which is only a rough guide for so slow an atom. The usual cells' sizes and frictions were tested with the learned potential NEP89 and a ZBL repulsion, on 780 impacts of Ar at 25 to 75 eV on 13 surfaces, against cells of about 800 to 1,500 atoms, which for the amorphous ones were wider but no deeper. The projectile's fate was the same in 97%, and the energy that it kept differed by a mean 0.4% of the impact's. Where either cell lost an atom off its top, both lost as many in about 70%. The counts of broken bonds differed by 28% of their mean. In r²SCAN this method passed our check against measured scattering and trapping of noble gases on Pt and W, which doesn't test damage or sputtering. For Xe of 4 to 14 eV on Pt(111), the 89 of 96 trajectories that left at the measured angles lost a mean 47% of their energy, against 53% measured at 800 K (Rettner, Barker and Bethune, Phys. Rev. Lett. 67, 2183 (1991), read off a later replot). Their mean error was 11% of the loss, and 34% of its larger changes, of which 94% had the right sign. That met the mark that we had set beforehand. Of He atoms of 8, 15 and 25 eV on W(100), in a narrower cell of 64 atoms with the c(2×2) reconstruction, 0 of 32, 4 of 32, 9 of 32 weren't reflected, which a thin slab and a short run overstate, against 1%, 6%, 20% measured (van Gorkum and Kornelsen, Radiat. Eff. 52, 25 (1980)). That met the mark that we had set beforehand.", "depths": "Depths count down from the host's top, which is the highest atom of its own elements in the slab at rest, outside any loose molecule, and are negative above that. Bonds are judged by distance.", "first_atoms_near_the_line_of_flight_in_r²SCAN": [{"atom": "Ru", "depth_Å": 0.0, "off_the_line_by_Å": 1.46, "bonded_to": "9 Ru", "its_shortest_bond_Å": 2.57, "Bader_charge_e": -0.06}, {"atom": "Ru", "depth_Å": 0.0, "off_the_line_by_Å": 1.58, "bonded_to": "9 Ru", "its_shortest_bond_Å": 2.57, "Bader_charge_e": -0.06}, {"atom": "Ru", "depth_Å": 0.0, "off_the_line_by_Å": 1.63, "bonded_to": "9 Ru", "its_shortest_bond_Å": 2.57, "Bader_charge_e": -0.06}, {"atom": "Ru", "depth_Å": 2.05, "off_the_line_by_Å": 0.1, "bonded_to": "12 Ru", "its_shortest_bond_Å": 2.57, "Bader_charge_e": 0.07}], "outcome_in_r²SCAN": "The Ar is reflected, and keeps 4.43 eV (29.6% of its energy). Nothing else leaves within 196 fs. No bond is left broken or new.", "the_trajectory_in_r²SCAN": {"fs": 196, "steps": 66, "the_projectile's_greatest_depth_Å": -0.79, "its_closest_approaches_Å": {"Ru": 1.83}, "what_came_clear": [{"what": "Ar", "through": "the top", "clear_after_fs": 133, "kinetic_energy_far_away_eV": 4.43, "degrees_from_the_normal": 0, "turned_by_degrees": 180, "cost_of_the_rest_of_its_way_when_taken_out_eV": 0.03}], "greatest_kinetic_energy_of_one_of_the_slab's_atoms_eV": {"Ru": {"in_the_trajectory": 2.26, "from_a_head-on_collision_of_two_free_atoms": 12.18}}, "where_the_energy_is_at_the_end_eV": {"the_motion_of_all_that_left": 4.43, "the_motion_of_all_that_stayed": 5.49, "potential_energy": 4.44, "taken_up_by_friction": 0.72, "lost_by_the_total's_error": -0.08}, "some_steps": {"columns": ["fs", "the projectile's depth, Å", "its kinetic energy, eV", "its nearest atom, Å", "the slab's kinetic energy, eV", "the potential energy, eV"], "rows": [[1.3, -3.89, 15.03, "Ru 4.16", 0.0, -0.03], [8.9, -3.24, 14.98, "Ru 3.55", 0.0, 0.0], [16.6, -2.59, 14.64, "Ru 2.98", 0.0, 0.33], [24.4, -1.94, 13.28, "Ru 2.44", 0.01, 1.68], [33.1, -1.3, 8.72, "Ru 1.98", 0.17, 6.07], [39.9, -0.94, 3.06, "Ru 1.83", 1.2, 10.75], [56.7, -0.89, 1.05, "Ru 2.05", 6.57, 7.31], [76.0, -1.54, 3.41, "Ru 2.73", 3.24, 8.36], [91.2, -2.2, 4.21, "Ru 3.26", 3.0, 7.79], [105.4, -2.85, 4.44, "Ru 3.70", 3.66, 6.88], [119.4, -3.5, 4.48, "Ru 4.13", 3.11, 7.37], [133.4, -4.15, 4.46, "Ru 4.60", 3.2, 7.24], [177.7, null, null, null, 6.92, 3.19]]}}, "the_hardest_collision": {"about": "The step with the greatest force on the projectile, before anything had left. Its potential energy counts from the slab at rest and the projectile far away, and is a single point in each method on r²SCAN's structures. ", "fs": 39.9, "depth_Å": -0.94, "nearest_atom": "Ru", "distance_Å": 1.83, "r²SCAN_force_eV_per_Å": 19.4, "the_projectile's_kinetic_energy_eV": 3.06, "potential_energy_eV": {"r²SCAN": 10.75, "r²SCAN+rVV10": 10.51, "PBEsol": 9.85, "RPBE": 11.77}, "the_methods'_spread": "1.92 eV, which is 13% of the impact's energy"}, "starting_structure": {"about": "36 atoms at and beneath the first contact, relaxed in r²SCAN. All places are in Cartesian Å, with x and y from the aim, and z from the host's top. The line of flight crosses x = y = 0 at z = 0.00.", "cell": [[9.343, -10.788, 0.0], [14.014, 2.697, 0.0], [0.0, 0.0, 22.4]], "atoms": ["Ru 1.46 -0.03 0.00", "Ru -0.87 1.31 0.00", "Ru -0.87 -1.38 0.00", "Ru 1.46 2.66 0.00", "Ru 1.46 -2.73 0.00", "Ru -3.21 -0.03 0.00", "Ru 3.80 1.31 0.00", "Ru 3.80 -1.38 0.00", "Ru -0.87 4.01 0.00", "Ru -3.21 2.66 0.00", "Ru -0.87 -4.08 0.00", "Ru -3.21 -2.73 0.00", "Ru 3.80 4.01 0.00", "Ru 1.46 5.36 0.00", "Ru 3.80 -4.08 0.00", "Ru 1.46 -5.43 0.00", "Ru -0.09 -0.03 -2.05", "Ru 2.24 1.31 -2.05", "Ru 2.24 -1.38 -2.05", "Ru -0.09 2.66 -2.05", "Ru -0.09 -2.73 -2.05", "Ru -2.43 1.31 -2.05", "Ru -2.43 -1.38 -2.05", "Ru 4.58 -0.03 -2.05", "Ru 2.24 4.01 -2.05", "Ru 2.24 -4.08 -2.05", "Ru -2.43 4.01 -2.05", "Ru -2.43 -4.08 -2.05", "Ru -4.77 -0.03 -2.05", "Ru 4.58 2.66 -2.05", "Ru 1.46 -0.03 -4.20", "Ru -0.87 1.31 -4.20", "Ru -0.87 -1.38 -4.20", "Ru 1.46 2.66 -4.20", "Ru 1.46 -2.73 -4.20", "Ru -3.21 -0.03 -4.20"]}, "run_times": ["a relaxation in VASP, with no result: 5,925 s on 32 vCPUs (AMD EPYC).", "r²SCAN relaxation in VASP (140 atoms): 9,055 s on 32 vCPUs (Intel Xeon).", "single points of a free atom or molecule in VASP, in several spin states (r²SCAN) (1 atoms): 32 s on 16 vCPUs (AMD EPYC).", "a leg of a r²SCAN trajectory in VASP, 3 runs (141 atoms): 2,996 to 12,365 s each on 32 vCPUs (AMD EPYC, Intel Xeon).", "single points in VASP (r²SCAN, r²SCAN+rVV10, PBEsol, RPBE), 2 runs (140 to 141 atoms): 2,703 to 3,000 s each on 32 vCPUs (AMD EPYC, Intel Xeon).", "single points of a free atom or molecule in VASP, in several spin states (r²SCAN, r²SCAN+rVV10, PBEsol, RPBE) (1 atoms): 54 s on 16 vCPUs (AMD EPYC).", "r²SCAN single point in VASP, with Bader's charges by critic2 (140 atoms): 2,023 s on 32 vCPUs (AMD EPYC)."]}